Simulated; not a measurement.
{"formula": "Mg2Au8Ga", "space_group": "Immm", "property": "Mössbauer parameters", "of": {"nucleus": "197Au"}, "method": {"name": "r²SCAN", "program": "dft", "known_error": "Those of linear gold(I) were 11 to 38% too small, and those of square-planar gold(III) up to 1.9 mm/s off, most of all where the measured one is near zero."}, "notes": ["Spin–orbit coupling is left out, which can move the gradients at and beside Au. In our tests it moved some heavy elements' by next to nothing, and Bi's in Bi₂Se₃ by over half."], "caution": "Some of these results are doubtful; see the notes after them.", "structure": {"cell": {"a": 4.6, "b": 6.246, "c": 13.521}, "sites": [["Mg", "4i", 0, 0, 0.1892], ["Au", "4g", 0, 0.2363, 0], ["Au", "4j", 0.5, 0, 0.3168], ["Au", "8l", 0, 0.2743, 0.3643], ["Ga", "2c", 0.5, 0.5, 0]], "relaxed_in": "r²SCAN", "starting_structure": "a calculated one from the Alexandria database"}, "values": {"sites": {"Au1": {"isomer_shift_mm_per_s": null, "quadrupole_splitting_mm_per_s": 1.12, "Vzz_1e21_V_per_m2": 10.2, "asymmetry": 0.47, "Vzz_axis": "along b (towards a neighbouring Au)"}, "Au2": {"isomer_shift_mm_per_s": null, "quadrupole_splitting_mm_per_s": -0.86, "Vzz_1e21_V_per_m2": -7.87, "asymmetry": 0.46, "Vzz_axis": "along c"}, "Au3": {"isomer_shift_mm_per_s": null, "quadrupole_splitting_mm_per_s": 1.44, "Vzz_1e21_V_per_m2": 12.5, "asymmetry": 0.75, "Vzz_axis": "at 80° to its shortest bond (to Ga)"}}}, "ground_state": {"method": "r²SCAN", "program": "dft", "energy_above_hull_meV_per_atom": 32, "magnetic_order": "none"}, "notes_on_the_results": {"notes": ["The parameters are for atoms at rest. Velocities are for the γ ray of 77.3 keV. The splitting has the sign of eQVzz, for the ground level's tabulated quadrupole moment Q of +547 mb (Stone, IAEA, INDC(NDS)-0833, 2021). A site's number counts its element's sites in the structure's order.", "At Au1 the isomer shift comes out as +1.09 mm/s.", "At Au2 the isomer shift comes out as +0.69 mm/s.", "At Au2, a coarser mesh of k-points changes the quadrupole splitting by 0.05 mm/s.", "At Au3 the isomer shift comes out as +2.20 mm/s.", "By Löwdin's projections in the DFT code, Au1's d orbitals hold 9.76 electrons, and dxy + dx²−y² − (dxz + dyz)/2 − dz² is −0.02, with z along the axis of Vzz; Au2's d orbitals hold 9.78 electrons, and dxy + dx²−y² − (dxz + dyz)/2 − dz² is +0.02, with z along the axis of Vzz; Au3's d orbitals hold 9.75 electrons, and dxy + dx²−y² − (dxz + dyz)/2 − dz² is −0.05, with z along the axis of Vzz. These counts move charge from anions to cations, so they compare only between sites with like neighbours, and to about 0.03 electron. A positive imbalance makes Vzz more positive, but uneven p orbitals, which aren't counted, often outweigh it.", "The isomer shift is against a source in Pt, from the density at the nucleus by a straight line that is fitted to the measured shifts of 12 sites. It misses those by nearly a fifth of their range, so the shift isn't given as a value."]}, "run_times": {"this_property": ["r²SCAN single point with electric field gradients (11 atoms, 960 k-points): 1.8 min on 4 vCPUs (Intel Xeon).", "r²SCAN single point with electric field gradients on a coarser k-mesh as a check (11 atoms, 480 k-points): 80 s on 4 vCPUs (Intel Xeon).", "r²SCAN single point (11 atoms, 480 k-points): 47 s on 4 vCPUs (AMD EPYC).", "Together these used 16 vCPU-minutes."]}}